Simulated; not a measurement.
{"formula": "Cu5AgAl6", "space_group": "P2/m", "property": "Bader charges", "method": {"name": "r²SCAN, with Bader's analysis of the density", "program": "our DFT code", "known_error": "In our tests on over 100 crystals, our DFT code's and VASP's mean charges of an element differed by 0.01 e in the median, and by about 0.3 e at most, in perchlorates, where our DFT code's match a calculation with all the electrons."}, "notes": ["Sites are numbered by element in the order of the structure's list, and are given only where an element's atoms differ by 0.05 e or more.", "A Bader charge is not an oxidation state: in a salt it's usually smaller, and in an alloy it also counts how the atoms share the space.", "Our own script averages the atoms' charges, and gives any maximum of the density on a bond between two like atoms of a non-metal or metalloid to those atoms.", "Electrons between the atoms, as in an electride, count as an atom's unless the density has a maximum there."], "caution": "The crystal's structure or ground state is in some doubt; see the notes after the results.", "structure": {"cell": {"a": 4.529, "b": 5.548, "c": 6.664, "beta": 103.26}, "sites": [["Cu", "1a", 0, 0, 0], ["Cu", "2m", 0.2448, 0, 0.6712], ["Cu", "2n", 0.2548, 0.5, 0.6647], ["Ag", "1b", 0, 0.5, 0], ["Al", "2j", 0.5, 0.2417, 0], ["Al", "4o", 0.2441, 0.2459, 0.3442]], "relaxed_in": "r²SCAN", "starting_structure": "a calculated one from the Alexandria database"}, "values": {"mean_charges_e": {"Cu": -1.05, "Ag": -1.47, "Al": 1.12}, "charges_of_unlike_sites_e": {"Cu1": -0.88, "Cu2": -1.13, "Cu3": -1.06}, "mean_basin_volumes_Å3": {"Cu": 16.6, "Ag": 21.2, "Al": 9.8}}, "ground_state": {"method": "r²SCAN", "program": "our DFT code", "energy_above_hull_meV_per_atom": 84, "magnetic_order": "none"}, "notes_on_the_results": {"notes": ["The remaining notes are on the crystal's structure and ground state.", "The crystal's relaxation moved far from the starting structure."]}, "run_times": {"this_property": ["Our DFT code, r²SCAN single point with Bader charges (12 atoms, 528 k-points): 20 s on 16 vCPUs (AMD EPYC)."]}}